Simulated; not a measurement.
{"material": "Hf₃Rh₅ on ZnO(10-10)", "family": "contacts to zinc oxide and gallium oxide", "design": {"semiconductor": "ZnO", "face": "(10-10)", "contact": "Hf3Rh5"}, "name": "Hf₃Rh₅ on ZnO(10-10)", "semiconductor": "ZnO", "semiconductor_face": "(10-10)", "contact": "Hf3Rh5", "contact_structure": "relaxed from COD 1523697", "contact_space_group": "Pbam", "spin": "none, so any magnetic order is left out", "terminating_element": null, "segregated_element": null, "method": "Periodic cells of alternating semiconductor and contact, each with two interfaces and its own orientation of the contact, which takes the strain. The learned potential PET-MAD chose each cell's endings and arrangement. Our DFT code then relaxed all but the semiconductor's middle in r²SCAN (PAW, 480 eV). A barrier joins r²SCAN's Fermi level to the bulk's HSE06 band edges through the electrostatic potential in that middle, with spin–orbit coupling in the valence edge. It and the interface energy are means of the cell's two interfaces. The interface energy is against the bulk semiconductor and the strained contact, whose strain energy is the learned potential's, at the chemical potentials given, which are in the middle of any range that is left free, and against the pure element for any added atoms. That with no reservoir has each cell at the potentials that favour it least, of those that the two crystals allow. A relaxation has settled once its forces are under 0.12 eV/Å and the next step promises under 0.03 eV, or once they are under 0.35 eV/Å and two steps have gained under 0.03 eV.", "check_against_measurements": {"summary": "This method failed its comparison with measurements on such contacts. Against published electron barriers of 28 contacts on ZnO and β-Ga₂O₃, it was 0.57 eV off (root mean square), and 0.28 eV too low on average. The difference between two contacts was 0.75 eV off, which is worse than the 0.25 eV of predicting none, as it makes barriers vary with the metal far more than measured ones do. Compounds and interface energies are unchecked. That comparison came before the search was made to favour stoichiometric faces, and a rerun of most of its cases was still worse than predicting none. The calculated gaps of ZnO and β-Ga₂O₃ are only 2.50 and 4.19 eV, against a measured 3.35 (as quoted in Allen's thesis, University of Canterbury, 2008) and 4.88 (as quoted by Mock et al., Physical Review B 96, 245205, 2017), so hole barriers are probably too low. So these values are this method's, and aren't known to be a real contact's.", "properties": {}}, "notes": ["every interface is clean and at 0 K; the search lets the outer 3 to 4 Å of each crystal mix, which for a reactive metal can take up most or all of the contact, as that may be only 11 Å thick", "the search is short and can miss the lowest arrangement, and the barriers have no image lowering or band bending", "the k-mesh is shifted to leave out the zone's centre, so states at a band's very edge aren't sampled; a negative barrier means that the Fermi level lies in the band, and its size is rough", "VASP supplied the band edges' small steps from the k-mesh to the true extrema, and the spin–orbit shift", "in choosing the cells, any more or less O than a stoichiometric face has was priced at whichever end of the semiconductor's range of chemical potentials favours it least"], "caution": "Some of these results are doubtful; see the notes after them.", "electron_barrier_eV": -0.32, "hole_barrier_eV": 2.82, "hse06_band_gap_eV": 2.5, "interface_energy_J_per_m2": -0.27, "interface_energy_with_no_reservoir_J_per_m2": 0.76, "values_are": "means over the cells", "cells_without_a_result": 0, "barrier_standard_error_eV": 0.27, "barrier_standard_error_is": "from the difference between a cell's two interfaces", "chemical_potentials_against_the_elements_eV": {"Zn": -1.64, "O": -1.64, "Hf": -1.26, "Rh": -0.76}, "cells": [{"contact_face": "(010)", "contact_strains_percent": [1.2, -6.3], "area_angstrom2": 67.7, "formula": "Hf38O65Rh54Zn64", "electron_barrier_eV": -0.32, "hole_barrier_eV": 2.82, "interface_energy_J_per_m2": -0.27, "rough_electron_barriers_at_the_semiconductors_upper_and_lower_faces_from_the_field_in_its_middle_eV": [-0.6, -0.05], "k_mesh": [6, 2, 1], "largest_force_eV_per_angstrom": 0.083, "relaxation_settled": true, "thickest_mixed_layer_angstrom": 0.0, "contact_atoms": 92, "contact_atoms_over_3.6_angstrom_from_the_semiconductors": 68, "structure_from_the_learned_potential": {"lattice_angstrom": [[0.0, 5.226, 0.0], [-12.955, 0.0, 0.0], [4.336, 0.048, 44.676]], "species": ["Hf", "Hf", "Hf", "Rh", "Rh", "Rh", "Rh", "Rh", "Hf", "Hf", "Rh", "Hf", "Rh", "Rh", "Rh", "Hf", "Hf", "Hf", "Hf", "Zn", "Zn", "O", "O", "Zn", "Zn", "O", "O", "O", "O", "Zn", "Zn", "O", "O", "Zn", "Zn", "Zn", "O", "O", "Zn", "O", "Zn", "O", "Zn", "O", "Zn", "O", "O", "Zn", "Zn", "O", "Zn", "O", "O", "O", "O", "Zn", "Zn", "Zn", "Zn", "Zn", "O", "Zn", "O", "Zn", "O", "Zn", "O", "Zn", "O", "Zn", "O", "Zn", "O", "Zn", "O", "Zn", "O", "Zn", "O", "Zn", "O", "Zn", "O", "Zn", "O", "Zn", "O", "Zn", "O", "Zn", "O", "Zn", "O", "Zn", "O", "Zn", "O", "Zn", "O", "Zn", "O", "Zn", "O", "Zn", "O", "Zn", "O", "Zn", "O", "Zn", "O", "Zn", "O", "Zn", "O", "Zn", "O", "Zn", "O", "Zn", "O", "Zn", "O", "Zn", "Zn", "Zn", "Zn", "O", "O", "O", "O", "Zn", "Zn", "Zn", "O", "O", "O", "Zn", "O", "O", "O", "Zn", "O", "Zn", "Zn", "O", "Zn", "Hf", "O", "Hf", "Hf", "Hf", "Rh", "Rh", "Rh", "Hf", "Hf", "Rh", "Rh", "Rh", "Hf", "Rh", "Rh", "Rh", "Hf", "Hf", "Hf", "Rh", "Rh", "Rh", "Rh", "Rh", "Rh", "Hf", "Hf", "Hf", "Rh", "Rh", "Rh", "Hf", "Hf", "Hf", "Rh", "Rh", "Rh", "Rh", "Rh", "Rh", "Hf", "Hf", "Hf", "Rh", "Rh", "Rh", "Rh", "Rh", "Rh", "Hf", "Hf", "Hf", "Rh", "Rh", "Rh", "Hf", "Hf", "Hf", "Rh", "Rh", "Rh", "Rh", "Rh", "Rh", "Hf", "Hf", "Hf", "Rh", "Rh", "Rh", "Rh", "Rh", "Rh"], "cartesian_positions_angstrom": [[-9.716, 4.194, -17.088], [-1.099, 4.177, -16.943], [-5.377, 4.176, -16.947], [-9.715, 1.483, -16.675], [-1.148, 1.483, -16.49], [-5.325, 1.482, -16.492], [-7.619, 5.026, -15.513], [-11.813, 5.028, -15.512], [-7.595, 2.383, -15.461], [-11.835, 2.387, -15.458], [-3.24, 4.966, -15.351], [-3.238, 2.322, -15.067], [-9.716, 3.331, -14.273], [-5.573, 3.353, -14.117], [-0.906, 3.353, -14.114], [-9.715, 0.601, -13.494], [-6.334, 0.485, -13.318], [-0.146, 0.488, -13.32], [-3.241, 4.783, -12.859], [-7.88, 2.994, -12.494], [-11.555, 2.997, -12.495], [-8.048, 0.584, -12.216], [-11.387, 0.589, -12.219], [-1.845, 2.564, -11.969], [-4.649, 2.568, -11.967], [-4.784, 0.528, -11.905], [-1.696, 0.527, -11.908], [-8.06, 3.213, -10.493], [-11.376, 3.214, -10.494], [-8.104, 5.174, -10.28], [-11.335, 5.176, -10.283], [-1.639, 3.126, -10.113], [-4.844, 3.127, -10.111], [-4.884, 5.082, -9.966], [-1.599, 5.079, -9.968], [-9.719, 2.611, -9.538], [-9.719, 0.622, -9.435], [-6.54, 0.582, -9.31], [-12.86, 2.558, -9.346], [-12.898, 0.581, -9.312], [-6.578, 2.558, -9.344], [-3.24, 0.527, -9.198], [-3.241, 2.489, -9.152], [-9.717, 3.221, -7.64], [-9.718, 5.207, -7.524], [-12.919, 3.21, -7.499], [-6.515, 3.21, -7.497], [-6.522, 5.186, -7.4], [-12.914, 5.186, -7.403], [-3.239, 3.198, -7.355], [-3.24, 5.162, -7.288], [-8.143, 0.622, -6.55], [-11.293, 0.622, -6.551], [-4.9, 0.607, -6.52], [-1.58, 0.607, -6.52], [-11.279, 2.603, -6.562], [-8.155, 2.603, -6.561], [-1.561, 2.585, -6.506], [-4.917, 2.585, -6.505], [-4.863, -0.006, -4.627], [-4.864, 3.247, -4.668], [-1.615, -0.006, -4.627], [-1.613, 3.247, -4.668], [-11.331, 0.002, -4.657], [-11.329, 3.244, -4.71], [-8.102, 0.002, -4.656], [-8.104, 3.244, -4.709], [-6.478, 2.62, -3.74], [-6.478, 0.64, -3.74], [-3.239, 2.62, -3.74], [-3.239, 0.64, -3.74], [0.0, 2.62, -3.74], [0.0, 0.64, -3.74], [-9.716, 2.62, -3.74], [-9.716, 0.64, -3.74], [-3.239, 0.008, -1.87], [-3.239, 3.253, -1.87], [0.0, 0.008, -1.87], [0.0, 3.253, -1.87], [-9.716, 0.008, -1.87], [-9.716, 3.253, -1.87], [-6.478, 0.008, -1.87], [-6.478, 3.253, -1.87], [-4.858, 2.62, -0.935], [-4.858, 0.64, -0.935], [-1.619, 2.62, -0.935], [-1.619, 0.64, -0.935], [-11.336, 2.62, -0.935], [-11.336, 0.64, -0.935], [-8.097, 2.62, -0.935], [-8.097, 0.64, -0.935], [-1.619, 0.008, 0.935], [-1.619, 3.253, 0.935], [-11.336, 0.008, 0.935], [-11.336, 3.253, 0.935], [-8.097, 0.008, 0.935], [-8.097, 3.253, 0.935], [-4.858, 0.008, 0.935], [-4.858, 3.253, 0.935], [-3.239, 2.62, 1.87], [-3.239, 0.64, 1.87], [0.0, 2.62, 1.87], [0.0, 0.64, 1.87], [-9.716, 2.62, 1.87], [-9.716, 0.64, 1.87], [-6.478, 2.62, 1.87], [-6.478, 0.64, 1.87], [0.0, 0.008, 3.74], [0.0, 3.253, 3.74], [-9.716, 0.008, 3.74], [-9.716, 3.253, 3.74], [-6.478, 0.008, 3.74], [-6.478, 3.253, 3.74], [-3.239, 0.008, 3.74], [-3.239, 3.253, 3.74], [-1.629, 2.611, 4.645], [-1.626, 0.627, 4.724], [-11.341, 2.597, 4.598], [-11.334, 0.626, 4.68], [-8.094, 2.591, 4.598], [-8.097, 0.619, 4.699], [-4.847, 2.619, 4.638], [-4.854, 0.637, 4.714], [-11.367, 5.173, 6.5], [-8.085, 5.174, 6.535], [-4.754, 0.018, 6.563], [-1.694, 5.231, 6.592], [-1.674, 3.25, 6.543], [-4.791, 3.263, 6.54], [-11.359, 3.198, 6.509], [-8.077, 3.198, 6.511], [-9.721, 2.501, 7.249], [-6.416, 2.576, 7.293], [-0.055, 2.545, 7.311], [-6.462, 0.609, 7.448], [-0.01, 0.585, 7.459], [-9.725, 0.547, 7.466], [-3.232, 2.62, 7.536], [-3.233, 0.647, 7.685], [-9.685, 3.143, 9.216], [-0.074, 3.211, 9.239], [-6.099, 0.089, 9.265], [-6.4, 3.209, 9.247], [-10.137, 5.152, 9.306], [-12.889, 0.111, 9.377], [-3.237, 3.222, 9.481], [-3.192, 0.435, 9.734], [-8.013, 2.292, 10.126], [-8.187, 0.267, 10.184], [-11.39, 2.452, 10.216], [-1.576, 3.193, 10.714], [-4.884, 3.158, 10.752], [-1.182, 0.737, 11.443], [-5.189, 0.696, 11.458], [-9.8, 0.989, 11.631], [-7.533, 5.024, 12.297], [-11.886, 4.988, 12.465], [-7.494, 2.458, 12.634], [-11.936, 2.434, 12.716], [-3.21, 2.43, 12.79], [-3.203, 5.002, 12.803], [-5.477, 4.143, 13.789], [-9.658, 4.157, 13.772], [-0.997, 4.136, 13.858], [-5.423, 1.608, 14.249], [-9.688, 1.616, 14.243], [-1.039, 1.609, 14.288], [-3.229, 0.427, 15.33], [-7.54, 0.351, 15.164], [-11.842, 0.366, 15.182], [-3.224, 3.035, 15.568], [-7.53, 2.977, 15.511], [-11.863, 2.989, 15.548], [-1.048, 4.252, 16.562], [-5.399, 4.249, 16.526], [-9.693, 4.245, 16.473], [-1.058, 1.55, 17.014], [-5.381, 1.548, 16.991], [-9.7, 1.539, 16.974], [-3.224, 2.462, 18.2], [-7.549, 2.463, 18.171], [-11.843, 2.463, 18.192], [-3.225, 5.071, 18.183], [-7.549, 5.075, 18.145], [-11.847, 5.073, 18.158], [-1.055, 3.383, 19.397], [-5.393, 3.383, 19.384], [-9.694, 3.386, 19.388], [-1.048, 0.688, 19.825], [-5.391, 0.685, 19.81], [-9.695, 0.687, 19.814], [-3.222, 1.935, 20.864], [-7.546, 1.947, 20.863], [-11.852, 1.955, 20.882], [-3.211, 4.548, 21.064], [-7.55, 4.56, 21.051], [-11.855, 4.569, 21.062], [-1.042, 3.296, 22.117], [-5.381, 3.299, 22.096], [-9.712, 3.298, 22.112], [-1.039, 0.768, 22.549], [-5.38, 0.768, 22.526], [-9.718, 0.77, 22.544], [-3.199, 5.075, 23.725], [-7.56, 5.074, 23.723], [-11.855, 5.072, 23.774], [-3.202, 2.46, 23.747], [-7.56, 2.459, 23.748], [-11.856, 2.461, 23.796], [-1.06, 4.156, 24.969], [-5.38, 4.164, 24.886], [-9.698, 4.156, 24.971], [-1.035, 1.632, 25.442], [-5.381, 1.641, 25.322], [-9.723, 1.632, 25.442], [-3.22, 0.407, 26.357], [-7.54, 0.405, 26.358], [-11.857, 0.355, 26.447], [-3.201, 3.02, 26.634], [-7.563, 3.019, 26.636], [-11.856, 2.962, 26.82]]}, "structure_relaxed_in_r2scan": {"lattice_angstrom": [[0.0, 5.226, 0.0], [-12.955, 0.0, 0.0], [4.335, 0.055, 44.654]], "species": ["Hf", "Hf", "Hf", "Rh", "Rh", "Rh", "Rh", "Rh", "Hf", "Hf", "Rh", "Hf", "Rh", "Rh", "Rh", "Hf", "Hf", "Hf", "Hf", "Zn", "Zn", "O", "O", "Zn", "Zn", "O", "O", "O", "O", "Zn", "Zn", "O", "O", "Zn", "Zn", "Zn", "O", "O", "Zn", "O", "Zn", "O", "Zn", "O", "Zn", "O", "O", "Zn", "Zn", "O", "Zn", "O", "O", "O", "O", "Zn", "Zn", "Zn", "Zn", "Zn", "O", "Zn", "O", "Zn", "O", "Zn", "O", "Zn", "O", "Zn", "O", "Zn", "O", "Zn", "O", "Zn", "O", "Zn", "O", "Zn", "O", "Zn", "O", "Zn", "O", "Zn", "O", "Zn", "O", "Zn", "O", "Zn", "O", "Zn", "O", "Zn", "O", "Zn", "O", "Zn", "O", "Zn", "O", "Zn", "O", "Zn", "O", "Zn", "O", "Zn", "O", "Zn", "O", "Zn", "O", "Zn", "O", "Zn", "O", "Zn", "O", "Zn", "O", "Zn", "Zn", "Zn", "Zn", "O", "O", "O", "O", "Zn", "Zn", "Zn", "O", "O", "O", "Zn", "O", "O", "O", "Zn", "O", "Zn", "Zn", "O", "Zn", "Hf", "O", "Hf", "Hf", "Hf", "Rh", "Rh", "Rh", "Hf", "Hf", "Rh", "Rh", "Rh", "Hf", "Rh", "Rh", "Rh", "Hf", "Hf", "Hf", "Rh", "Rh", "Rh", "Rh", "Rh", "Rh", "Hf", "Hf", "Hf", "Rh", "Rh", "Rh", "Hf", "Hf", "Hf", "Rh", "Rh", "Rh", "Rh", "Rh", "Rh", "Hf", "Hf", "Hf", "Rh", "Rh", "Rh", "Rh", "Rh", "Rh", "Hf", "Hf", "Hf", "Rh", "Rh", "Rh", "Hf", "Hf", "Hf", "Rh", "Rh", "Rh", "Rh", "Rh", "Rh", "Hf", "Hf", "Hf", "Rh", "Rh", "Rh", "Rh", "Rh", "Rh"], "cartesian_positions_angstrom": [[-9.717, 4.163, -17.08], [-1.089, 4.158, -16.971], [-5.389, 4.157, -16.972], [-9.716, 1.453, -16.655], [-1.135, 1.462, -16.501], [-5.344, 1.462, -16.502], [-7.614, 5.031, -15.541], [-11.819, 5.032, -15.539], [-7.6, 2.396, -15.433], [-11.833, 2.397, -15.434], [-3.239, 4.97, -15.381], [-3.239, 2.327, -15.115], [-9.717, 3.351, -14.268], [-5.532, 3.367, -14.124], [-0.946, 3.367, -14.124], [-9.718, 0.597, -13.484], [-6.332, 0.491, -13.331], [-0.15, 0.492, -13.331], [-3.241, 4.797, -12.883], [-7.879, 3.044, -12.525], [-11.556, 3.045, -12.526], [-8.031, 0.536, -12.214], [-11.405, 0.539, -12.215], [-1.806, 2.593, -11.974], [-4.676, 2.593, -11.974], [-4.772, 0.556, -11.911], [-1.709, 0.556, -11.911], [-8.057, 3.21, -10.491], [-11.378, 3.211, -10.492], [-8.103, 5.17, -10.291], [-11.333, 5.171, -10.292], [-1.635, 3.138, -10.109], [-4.846, 3.138, -10.108], [-4.882, 5.096, -10.001], [-1.599, 5.096, -10.002], [-9.718, 2.611, -9.562], [-9.718, 0.623, -9.436], [-6.54, 0.584, -9.313], [-12.856, 2.562, -9.351], [-12.896, 0.584, -9.314], [-6.579, 2.562, -9.35], [-3.24, 0.538, -9.207], [-3.24, 2.505, -9.163], [-9.717, 3.222, -7.648], [-9.717, 5.207, -7.536], [-12.92, 3.212, -7.495], [-6.515, 3.212, -7.494], [-6.522, 5.188, -7.414], [-12.912, 5.188, -7.415], [-3.24, 3.201, -7.355], [-3.24, 5.168, -7.309], [-8.143, 0.623, -6.549], [-11.292, 0.623, -6.55], [-4.899, 0.609, -6.52], [-1.58, 0.609, -6.52], [-11.277, 2.604, -6.569], [-8.157, 2.604, -6.568], [-1.564, 2.587, -6.509], [-4.915, 2.587, -6.509], [-4.863, -0.006, -4.634], [-4.864, 3.246, -4.665], [-1.614, -0.006, -4.634], [-1.613, 3.246, -4.665], [-11.33, 0.002, -4.664], [-11.329, 3.244, -4.707], [-8.103, 0.002, -4.663], [-8.104, 3.244, -4.707], [-6.478, 2.62, -3.74], [-6.478, 0.64, -3.74], [-3.239, 2.62, -3.74], [-3.239, 0.64, -3.74], [0.0, 2.62, -3.74], [0.0, 0.64, -3.74], [-9.716, 2.62, -3.74], [-9.716, 0.64, -3.74], [-3.239, 0.008, -1.87], [-3.239, 3.253, -1.87], [0.0, 0.008, -1.87], [0.0, 3.253, -1.87], [-9.716, 0.008, -1.87], [-9.716, 3.253, -1.87], [-6.478, 0.008, -1.87], [-6.478, 3.253, -1.87], [-4.858, 2.62, -0.935], [-4.858, 0.64, -0.935], [-1.619, 2.62, -0.935], [-1.619, 0.64, -0.935], [-11.336, 2.62, -0.935], [-11.336, 0.64, -0.935], [-8.097, 2.62, -0.935], [-8.097, 0.64, -0.935], [-1.619, 0.008, 0.935], [-1.619, 3.253, 0.935], [-11.336, 0.008, 0.935], [-11.336, 3.253, 0.935], [-8.097, 0.008, 0.935], [-8.097, 3.253, 0.935], [-4.858, 0.008, 0.935], [-4.858, 3.253, 0.935], [-3.239, 2.62, 1.87], [-3.239, 0.64, 1.87], [0.0, 2.62, 1.87], [0.0, 0.64, 1.87], [-9.716, 2.62, 1.87], [-9.716, 0.64, 1.87], [-6.478, 2.62, 1.87], [-6.478, 0.64, 1.87], [0.0, 0.008, 3.74], [0.0, 3.253, 3.74], [-9.716, 0.008, 3.74], [-9.716, 3.253, 3.74], [-6.478, 0.008, 3.74], [-6.478, 3.253, 3.74], [-3.239, 0.008, 3.74], [-3.239, 3.253, 3.74], [-1.63, 2.612, 4.654], [-1.626, 0.629, 4.725], [-11.34, 2.601, 4.611], [-11.335, 0.63, 4.675], [-8.094, 2.591, 4.613], [-8.097, 0.618, 4.698], [-4.847, 2.618, 4.648], [-4.851, 0.636, 4.716], [-11.364, 5.184, 6.503], [-8.087, 5.172, 6.546], [-4.757, 0.022, 6.578], [-1.692, 5.238, 6.604], [-1.675, 3.255, 6.547], [-4.794, 3.264, 6.543], [-11.361, 3.206, 6.517], [-8.082, 3.194, 6.523], [-9.728, 2.502, 7.279], [-6.414, 2.57, 7.313], [-0.058, 2.559, 7.334], [-6.463, 0.603, 7.462], [-0.004, 0.601, 7.464], [-9.729, 0.544, 7.475], [-3.236, 2.619, 7.544], [-3.229, 0.651, 7.692], [-9.732, 3.149, 9.244], [-0.062, 3.264, 9.238], [-6.094, 0.081, 9.282], [-6.405, 3.182, 9.243], [-10.124, 5.159, 9.328], [-12.911, 0.127, 9.382], [-3.248, 3.21, 9.476], [-3.208, 0.483, 9.778], [-8.027, 2.312, 10.124], [-8.148, 0.287, 10.17], [-11.433, 2.427, 10.248], [-1.598, 3.216, 10.705], [-4.894, 3.17, 10.774], [-1.155, 0.78, 11.446], [-5.19, 0.695, 11.469], [-9.816, 0.958, 11.622], [-7.52, 5.033, 12.285], [-11.901, 5.006, 12.48], [-7.527, 2.49, 12.644], [-11.918, 2.446, 12.753], [-3.204, 2.426, 12.794], [-3.192, 4.997, 12.808], [-5.469, 4.11, 13.793], [-9.668, 4.128, 13.78], [-0.993, 4.111, 13.865], [-5.413, 1.581, 14.241], [-9.684, 1.59, 14.28], [-1.054, 1.589, 14.303], [-3.233, 0.406, 15.322], [-7.54, 0.34, 15.145], [-11.84, 0.368, 15.183], [-3.221, 3.019, 15.575], [-7.522, 2.971, 15.532], [-11.865, 2.994, 15.594], [-1.06, 4.242, 16.576], [-5.395, 4.236, 16.537], [-9.682, 4.235, 16.49], [-1.058, 1.531, 17.012], [-5.384, 1.527, 16.982], [-9.702, 1.526, 16.987], [-3.228, 2.463, 18.194], [-7.547, 2.463, 18.173], [-11.846, 2.47, 18.207], [-3.228, 5.075, 18.191], [-7.543, 5.076, 18.154], [-11.847, 5.076, 18.148], [-1.061, 3.397, 19.392], [-5.392, 3.396, 19.378], [-9.689, 3.398, 19.382], [-1.052, 0.699, 19.824], [-5.39, 0.698, 19.81], [-9.7, 0.7, 19.814], [-3.221, 1.947, 20.846], [-7.544, 1.956, 20.845], [-11.853, 1.96, 20.873], [-3.214, 4.56, 21.068], [-7.551, 4.569, 21.048], [-11.854, 4.574, 21.055], [-1.046, 3.31, 22.103], [-5.385, 3.313, 22.086], [-9.71, 3.31, 22.099], [-1.042, 0.783, 22.537], [-5.383, 0.786, 22.516], [-9.718, 0.782, 22.533], [-3.204, 5.079, 23.711], [-7.56, 5.076, 23.707], [-11.856, 5.068, 23.749], [-3.205, 2.465, 23.726], [-7.558, 2.461, 23.734], [-11.856, 2.458, 23.783], [-1.057, 4.138, 24.947], [-5.382, 4.146, 24.878], [-9.704, 4.139, 24.948], [-1.042, 1.622, 25.406], [-5.381, 1.632, 25.309], [-9.72, 1.621, 25.408], [-3.221, 0.402, 26.317], [-7.539, 0.403, 26.315], [-11.859, 0.365, 26.386], [-3.203, 3.007, 26.634], [-7.559, 3.008, 26.634], [-11.859, 2.973, 26.798]]}}], "notes_on_the_results": {"notes": ["at electron barriers under 0.37 eV the Fermi level is inside r²SCAN's own conduction band, whose electrons may hold the barrier up", "a negative interface energy may mean that the two crystals gain by reacting, or may come from where a free chemical potential was put in its range. The barrier is that of the arrangements found, and another search could give a different one", "the search could add or remove atoms at the chemical potentials given, as if from a reservoir, and the interface energy includes what that gained; had the two crystals been their only source, with pure elements left over, the same cells would give 0.76 J/m², or less if those elements reacted in turn"]}, "run_times": ["structure search with the learned potential PET-MAD (221 atoms): 1,416 s on 16 vCPUs (AMD EPYC).", "r²SCAN relaxation in our DFT code (221 atoms): 439 s on 60 vCPUs (AMD EPYC).", "r²SCAN single point in our DFT code (221 atoms): 959 s on 60 vCPUs (AMD EPYC)."]}